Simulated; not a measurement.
{"formula": "Ni2SiO4", "space_group": "Fd-3m", "property": "the elastic constants, and the bulk, shear and Young's moduli, in a hybrid", "method": {"name": "small strains in a hybrid, starting from the crystal as relaxed in PBE0", "program": "dft", "run_in": "PBE0", "as_run": ["The DFT code strained the relaxed crystal in PBE0. Its stresses aren't corrected for its coarse k-mesh, since r²SCAN may not hold this insulator's state."], "in_general": "The crystal is strained slightly along each independent direction, in the hybrid that relaxed it and its own magnetic order. Each cell's atoms are relaxed on a coarse k-mesh, and r²SCAN's change of stress on a fine one corrects for that, except in a magnetic or correlated insulator, or where a strain nearly closes r²SCAN's gap. The moduli are Hill's means at 0 K. The DFT code relaxes the crystal and each strained cell's atoms, and gives the stresses. Our own scripts combine them and fit the constants."}, "notes": ["The DFT code strained the relaxed crystal in PBE0. Its stresses aren't corrected for its coarse k-mesh, since r²SCAN may not hold this insulator's state."], "structure": {"origin_choice": 2, "cell": {"a": 8.043}, "sites": [["Ni", "16c", 0, 0, 0], ["Si", "8b", 0.375, 0.375, 0.375], ["O", "32e", 0.2563, 0.2563, 0.2563]], "relaxed_in": "PBE0", "starting_structure": "a measured one from the Crystallography Open Database"}, "values": {"bulk_modulus_in_GPa": 225, "shear_modulus_in_GPa": 110, "Young's_modulus_in_GPa": 283}, "notes_on_the_results": {"notes": ["Elastic constants in GPa (atoms relaxed under strains of about 1%, averaged over magnetic domains): C₁₁ = 372, C₁₂ = 151, C₄₄ = 109.", "A polycrystal, by Hill's mean: bulk modulus 225 GPa, shear modulus 110 GPa, Young's modulus 283 GPa, Poisson's ratio 0.29."]}, "run_times": {"this_calculation": ["PBE0 relaxation in a fixed cell for the elastic constants, 5 runs (28 atoms, 32 k-points, spin-polarised): from 1.7 min (5 steps) to 4.3 min (6 steps) on 16 vCPUs, summing to 13 min."]}}